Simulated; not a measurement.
{"title": "A matched pair for the selective deposition of Ru: Ru(EtCp)₂, with butanal as the inhibitor, on TiN(100) and on Si₃N₄", "precursor": "Ru(EtCp)₂ [bis(ethylcyclopentadienyl)ruthenium]", "inhibitor": "butanal", "co-reactant": "H₂ [hydrogen]", "series": ["Selective deposition: each precursor, after butanal, on two surfaces. The first is bare TiN(100), and the second is amorphous Si₃N₄ with 4.3 NH₂ and 4.3 NH per nm²", "Selective deposition: Ru(EtCp)₂ [bis(ethylcyclopentadienyl)ruthenium], after each inhibitor, on two surfaces. The first is bare TiN(100), and the second is amorphous Si₃N₄ with 4.3 NH₂ and 4.3 NH per nm²"], "method": "Plane-wave PAW DFT, on periodic slabs. Learned potentials quenched any glass and proposed the poses and paths, and r²SCAN+rVV10 refined the lowest, so it gives the structures, bond lengths and charges. The other functionals' energies are single points on those structures, with hybrids only where the slab has a gap. A lower pose or path may exist, and only a few sorts of first reaction were searched. On a layer those were up to three sorts at what is left of the surface, and one attack on the inhibitor.", "known_errors": "Such calculations failed our test of whether they predict a measured selectivity. A kinetic rule, which we fixed beforehand, turned their energies into a call of growth on one surface, on the other, or with no selectivity. It was right for 22 of 50 published cases (44%), where always saying “no selectivity” is right for 25. Of the 25 selective cases it got 6 and had 3 backwards, and it called 9 of the other 25 selective. Where all the functionals agreed it was right for 19 of 38. On 24 further cases it got 11, as does that same guess. This tests the slabs, the energies and that rule together, and says nothing of any one energy's accuracy. The simpler comparisons of rates that are given here weren't tested themselves, and neither they nor the methods' agreement should be read as a forecast of whether or where a film grows. Each surface is one small, ideal patch, which is taken to stay as it is. A rate is that of the most reactive site that was found, however scarce, so a face with few such sites can seem as reactive as one with many. Steps, grain boundaries, dirt, later reactions, the precursor's decomposition in the gas and the growth of nuclei are left out, so a ratio of first steps' rates isn't a film's selectivity. This method's transition states missed our check against measurements: r²SCAN+rVV10 put 18 of 19, mostly of small molecules on silicon and metals, lower against the gas than experiments do, and was off by 0.38 eV on average (76% of their mean size, or 3.7 decades in a rate at 250 °C), and rev-vdW-DF2 by 0.30 eV (59%). A second check judged r²SCAN+rVV10's mean errors by pass marks that we fixed beforehand. Its measurements are mostly of small molecules, and its desorptions mostly of weakly bound ones, near 200 K. The 55 free-energy barriers to desorption from metals were 22% off, mostly too high, which passes, but is no better than guessing one value for all (rev-vdW-DF2 was 30% off, mostly too low, and misses). Without Au and Ag r²SCAN+rVV10's error is 32%, which would miss. The 31 on bare oxides and graphite were 18% off, which passes (rev-vdW-DF2 was 29% off, and misses). The 20 prefactors of desorption were 1.5 decades off, mostly too high, which only just passes, but is no better than guessing one value for all. The 16 free-energy barriers to a first reaction on metals were 26% off, mostly too low, which misses (rev-vdW-DF2 was 26% off, mostly too low, and misses). The 14 free-energy barriers to a layer's decomposition on metals were 51% off, mostly too high, which misses, and is no better than guessing one value for all (rev-vdW-DF2 was 50% off, and misses). The worst was four times too high, in a perfect layer that left its fragments no free site, and 3 more layers gave no value. The 10 chances that a precursor reacts at a collision were 4.2 decades off, too high in 8, which misses, and is no better than guessing one value for all (rev-vdW-DF2 was 4.0 decades off, too high in 8, and misses). About half of those references are our estimates from the dose that saturates a face, whereas the calculation is for its best site. The 12 chances that H₂ or CH₄ reacts at a collision with a metal were 1.6 decades off, too high in 12, which passes (rev-vdW-DF2 was 1.0 decades off, too high in 10, and passes). The 43 full layers' densities were 27% off, which misses. On metals the outcome was right for 42 of 43 molecules that react on heating, and 18 of 27 that leave whole, which misses. Another 5 of its slowest cases hadn't ended. No rate was checked for a precursor of Mo, Ru or Hf, on a native oxide, or for any precursor on a layer. The Si₃N₄ slab isn't in its lowest form. The values here count from the slab as it was prepared, unless they say otherwise.", "definitions": "Energies are electronic ones, in eV, with no zero-point term. A binding energy, a top and a reaction energy count from the surface and the molecule apart, and are negative where they lie lower. A reaction's top is its highest saddle, or what stands in for one, and its products may lie higher still. Its barrier is that top above the whole molecule's bound state, as it's given. No barrier was searched between that state and the gas or a path's start, so the desorption barrier is taken as the binding's size. A reaction's values are those of the site where its path was followed, and its product may lie lower at another. A table of the fastest reaction's rates takes each method's own fastest at each temperature. But on a layer each reaction's way in from the gas was followed too, and gives the top where it's the harder step. A layer's loss counts from the intact layer, with any co-reactant apart. It's that of one of the better-held molecules, so a weaker one may go sooner, and the last ones later. A method that has no value for it is given r²SCAN+rVV10's in the fates. Those and the uptakes are a freshly dosed layer's, before any co-reactant. A star marks what is bound to the surface, and ·H a molecule or ligand that has taken up a hydrogen.", "rates": {"about": "Rates are by transition-state theory, from each named method's energies on r²SCAN+rVV10's structures, with a value for each temperature. The spread is the range of the methods' logarithms. rev-vdW-DF2 and optB88-vdW are close kin, so their agreement shows little. Gases are ideal, with their translation, rigid rotation, symmetry number and spin. Calculated vibrations are r²SCAN+rVV10's harmonic ones, of the whole molecule and of the surface's light atoms that it engages. A small imaginary one counts as real, and any under 50 cm⁻¹ is raised to that. Estimated vibrations come from a rule of ours, which turns a gas's rigid motions into soft vibrations and is fitted to calculated ones, so their prefactors are only typical ones. On 919 calculated states, most of them outside that fit, it misses the free energy's thermal part by 12% on average (about 13-fold in a rate at 280 °C), and by far more with bulky ligands, so it's shifted to match a like calculated state where there is one. For a bulky precursor that is bonded or reacting on an insulator's layer, that shift instead comes from fits of ours to how tightly its structure is held, made on about 4,000 calculated states. With each face left out in turn, they miss those states' thermal part by 5% on average (about threefold in a rate at 250 °C). They're less sure in the most crowded states, and at a top that is no saddle. On a conductor's layer the same fits are used, and are less sure, since they were made on insulators. They're corrected there by half of their mean miss on the clean face, for that precursor or else for others. Every site is taken to cover 0.2 nm², to match the calculated one, to ignore its neighbours and to trap each molecule that strikes it while it's empty. Desorption follows from that by detailed balance. “At once” marks a constant over kT/h, about 10¹³ s⁻¹, where this theory fails and no spread is given. A reaction's rate is how fast an unreacted site is converted for good, if that were its only reaction. A product can fall back until its by-product leaves, or until a further step uses it up, which is assumed to take a second. Only the time that a site spends unreacted is counted, so a rate can exceed that step's. A layer's group that leaves as a molecule counts as lost only once it's in the gas. An H atom that splits off an arriving molecule on a metal is assumed not to return. The rate includes the wait for a molecule, so it can't exceed the collisions, and methods that all reach that limit may still differ on the barrier. Tunnelling, other conformers and a weakly bound molecule's free gliding are left out, so the spread isn't the whole error. These are single steps on an ideal face, and not rates of growth.", "celsius": [150, 250, 350], "pressures_Pa": {"precursor": 10, "inhibitor": 100, "co-reactant": 100}}, "surfaces": {"TiN(100)": {"is": "bare TiN(100)", "work_function_eV": {"r²SCAN+rVV10": 2.79}}, "Si₃N₄": {"is": "amorphous Si₃N₄ with 4.3 NH₂ and 4.3 NH per nm²", "note": "This is one patch of 1.2 nm² of one glass, whose sites differ from each other and from other patches'. Its top has tetrahedra that share an edge, which may be unusually reactive.", "slab's_band_edges_from_the_vacuum_eV": {"r²SCAN+rVV10": {"highest_filled": -4.53, "lowest_empty": -0.76}, "HSE06-D3(BJ)": {"highest_filled": -5.15, "lowest_empty": -0.75}}}}, "precursor_on_the_clean_surfaces": {"TiN(100)": {"cell": "1.16 nm², 104 atoms before the gas, 3×3 k-points and 510 eV", "doubts": ["Some of these results are doubtful; see the notes after them."], "whole_molecule": {"held_by": "no bond or hydrogen bond, going by distances", "shortest_distances_Å": {"its C to the face's Ti": 2.78}, "bader_charge_of_the_bound_molecule_e": -0.08, "binding_energy_eV": {"r²SCAN+rVV10": -1.09, "rev-vdW-DF2": -0.86, "optB88-vdW": -1.1, "spread": "0.24 eV (22%)"}, "vibrations": "calculated", "desorption": {"log10_prefactor_per_second_at_250_C": 17.9, "log10_rate_constant_per_second": {"r²SCAN+rVV10": [5.9, 8.2, 9.8], "rev-vdW-DF2": [8.6, 10.4, 11.6], "optB88-vdW": [5.8, 8.2, 9.7], "spread": [2.8, 2.2, 1.9]}}}, "fastest_reaction_by_r²SCAN+rVV10_at_250_C": {"equation": "Ru(EtCp)₂ → C₁₄H₁₇Ru* + H*, by C–H scission, on the face's metal atoms", "doubts": ["Some of these results are doubtful; see the notes after them."], "sort": "scission of one of its C–H bonds on the face's metal atoms", "lengths_at_its_top_Å": {"C–H, parting": 2.07}, "bader_charge_of_the_gas's_atoms_at_its_end_e": -1.14, "barrier_eV": {"r²SCAN+rVV10": 1.41, "rev-vdW-DF2": 1.35, "optB88-vdW": 1.31, "spread": "0.10 eV (7%)"}, "top_eV": {"r²SCAN+rVV10": 0.33, "rev-vdW-DF2": 0.49, "optB88-vdW": 0.21, "spread": "0.28 eV (85%)"}, "reaction_energy_eV": {"r²SCAN+rVV10": -0.68, "rev-vdW-DF2": -0.2, "optB88-vdW": -0.58, "spread": "0.48 eV (71%)"}, "vibrations": "calculated", "notes_on_the_results": {"doubts": ["By r²SCAN+rVV10 at 250 °C its H could return within a second, so its rate holds only if that H is carried off.", "On its path the molecule comes near its periodic image, so the values include that contact.", "Its reaction energy is that of a lower form of the product, to which no way was calculated."]}}, "log10_rate_of_the_fastest_reaction_per_site_per_second": {"r²SCAN+rVV10": [-3.4, -2.9, -2.6], "rev-vdW-DF2": [-5.3, -4.5, -3.9], "optB88-vdW": [-2.0, -1.8, -1.6], "spread": [3.3, 2.7, 2.3]}, "other_reactions": [{"equation": "Ru(EtCp)₂ → C₁₄H₁₇Ru* + H*, by C–H scission, with the H going to the face's N", "doubts": ["Some of these results are doubtful; see the notes after them."], "r²SCAN+rVV10": {"reaction_energy_eV": -0.38}, "notes_on_the_results": {"doubts": ["At 250 °C its product mostly falls back.", "On its path the molecule comes near its periodic image, so the values include that contact."]}}, {"equation": "Ru(EtCp)₂ → Ru(EtCp)* + EtCp*", "r²SCAN+rVV10": {"top_eV": 1.11, "reaction_energy_eV": -1.98}}], "notes_on_the_results": {"doubts": ["The program warned of the electronic state or energy of the bound molecule (density in vacuum)."]}}, "Si₃N₄": {"cell": "1.16 nm², 105 atoms before the gas, 1×1 k-points and 510 eV", "doubts": ["Some of these results are doubtful; see the notes after them."], "whole_molecule": {"held_by": "no bond or hydrogen bond, going by distances", "shortest_distances_Å": {"its H to the face's Si": 2.65}, "bader_charge_of_the_bound_molecule_e": -0.01, "binding_energy_eV": {"r²SCAN+rVV10": -0.91, "rev-vdW-DF2": -0.8, "optB88-vdW": -1.08, "HSE06-D3(BJ)": -1.05, "ωB97M-V": -1.04, "spread": "0.28 eV (31%)"}, "vibrations": "calculated", "desorption": {"log10_prefactor_per_second_at_250_C": 17.6, "log10_rate_constant_per_second": {"r²SCAN+rVV10": [8.0, 9.8, 11.0], "rev-vdW-DF2": [9.3, 10.9, 12.0], "optB88-vdW": [6.0, 8.2, 9.7], "HSE06-D3(BJ)": [6.3, 8.5, 9.9], "ωB97M-V": [6.5, 8.6, 10.0], "spread": [3.3, 2.7, 2.3]}}}, "fastest_reaction_by_r²SCAN+rVV10_at_250_C": {"equation": "N–H* + Ru(EtCp)₂ → N–Ru(EtCp)* + EtCpH", "doubts": ["Some of these results are doubtful; see the notes after them."], "sort": "exchange of its EtCp with the face's N–H", "lengths_at_its_top_Å": {"N–H, parting": 1.43, "H–C, forming": 1.29, "Ru–N, forming": 2.11}, "barrier_eV": {"r²SCAN+rVV10": 2.53, "rev-vdW-DF2": 2.42, "optB88-vdW": 2.37, "HSE06-D3(BJ)": 2.73, "ωB97M-V": 3.03, "spread": "0.66 eV (26%)"}, "top_eV": {"r²SCAN+rVV10": 1.61, "rev-vdW-DF2": 1.62, "optB88-vdW": 1.29, "HSE06-D3(BJ)": 1.68, "ωB97M-V": 1.99, "spread": "0.70 eV (43%)"}, "reaction_energy_with_the_by_product_in_the_gas_eV": {"r²SCAN+rVV10": 1.74, "rev-vdW-DF2": 1.67, "optB88-vdW": 1.47, "HSE06-D3(BJ)": 1.69, "ωB97M-V": 1.82, "spread": "0.35 eV (20%)"}, "desorption_barrier_of_the_by_product_eV": {"r²SCAN+rVV10": 0.66, "rev-vdW-DF2": 0.56, "optB88-vdW": 0.74, "HSE06-D3(BJ)": 0.54, "ωB97M-V": 0.48, "spread": "0.26 eV (39%)"}, "vibrations": "calculated", "log10_prefactor_per_second_at_250_C": 12.3, "notes_on_the_results": {"doubts": ["A stretch of its way has no located saddle, and a higher one may lie there.", "A path with a saddle 0.18 eV lower was passed over, for its poorer product or its other stages."]}}, "log10_rate_of_the_fastest_reaction_per_site_per_second": {"r²SCAN+rVV10": [-20.0, -16.4, -14.0], "rev-vdW-DF2": [-20.1, -16.5, -14.1], "optB88-vdW": [-16.2, -13.4, -11.4], "HSE06-D3(BJ)": [-20.8, -17.1, -14.5], "ωB97M-V": [-24.4, -20.1, -17.0], "spread": [8.2, 6.7, 5.6]}, "notes_on_the_results": {"doubts": ["The bound molecule comes within 2.7 Å of its periodic image, so its energy includes that contact."]}}}, "inhibitor_on_the_clean_surfaces": {"TiN(100)": {"cell": "1.16 nm², 104 atoms before the gas, 3×3 k-points and 540 eV", "whole_molecule": {"held_by": "1 bond between its O and the face's Ti and 1 bond between its C and the face's Ti", "shortest_distances_Å": {"its O to the face's Ti": 1.83, "its C to the face's Ti": 2.26}, "its_most_stretched_bond": "C–O, by 19%", "bader_charge_of_the_bound_molecule_e": -1.01, "binding_energy_eV": {"r²SCAN+rVV10": -1.59, "rev-vdW-DF2": -1.19, "optB88-vdW": -1.39, "spread": "0.40 eV (25%)"}, "vibrations": "calculated", "desorption": {"log10_prefactor_per_second_at_250_C": 18.6, "log10_rate_constant_per_second": {"r²SCAN+rVV10": [0.4, 3.9, 6.2], "rev-vdW-DF2": [5.1, 7.7, 9.4], "optB88-vdW": [2.8, 5.8, 7.9], "spread": [4.7, 3.8, 3.2]}}}, "fastest_reaction_by_r²SCAN+rVV10_at_250_C": {"equation": "butanal → C₄H₇O* + H*, by C–H scission, on the face's metal atoms", "doubts": ["Some of these results are doubtful; see the notes after them."], "sort": "scission of one of its C–H bonds on the face's metal atoms", "lengths_at_its_top_Å": {"C–H, parting": 1.64}, "bader_charge_of_the_gas's_atoms_at_its_end_e": -1.18, "barrier_eV": {"r²SCAN+rVV10": 1.14, "rev-vdW-DF2": 1.04, "optB88-vdW": 1.06, "spread": "0.10 eV (9%)"}, "vibrations": "calculated", "log10_prefactor_per_second_at_250_C": 13.5, "notes_on_the_results": {"doubts": ["By r²SCAN+rVV10 at 250 °C its H could return within a second, so its rate holds only if that H is carried off."]}}, "log10_rate_of_the_fastest_reaction_per_site_per_second": {"r²SCAN+rVV10": [1.4, 3.7, 4.4], "rev-vdW-DF2": [2.4, 2.4, 2.0], "optB88-vdW": [2.5, 4.0, 3.5], "spread": [1.1, 1.6, 2.4]}, "other_reactions": [{"equation": "butanal → C₄H₈O*, with new covalent bonds", "notes_on_the_results": {"doubts": ["At 250 °C its product mostly falls back."]}}, {"equation": "butanal → C₄H₇O* + H*, by C–H scission, with the H going to the face's N", "notes_on_the_results": {"doubts": ["At 250 °C its product mostly falls back."]}}]}, "Si₃N₄": {"cell": "1.16 nm², 105 atoms before the gas, 1×1 k-points and 540 eV", "whole_molecule": {"held_by": "1 hydrogen bond between its O and the face's H", "shortest_distances_Å": {"its O to the face's H": 2.05}, "bader_charge_of_the_bound_molecule_e": -0.04, "binding_energy_eV": {"r²SCAN+rVV10": -0.71, "rev-vdW-DF2": -0.63, "optB88-vdW": -0.8, "HSE06-D3(BJ)": -0.74, "ωB97M-V": -0.75, "spread": "0.17 eV (24%)"}, "vibrations": "calculated", "desorption": {"log10_prefactor_per_second_at_250_C": 17.0, "log10_rate_constant_per_second": {"r²SCAN+rVV10": [9.8, 11.2, 12.1], "rev-vdW-DF2": [10.9, 12.0, 12.8], "optB88-vdW": [8.8, 10.4, 11.4], "HSE06-D3(BJ)": [9.5, 11.0, 11.9], "ωB97M-V": [9.4, 10.9, 11.8], "spread": [2.1, 1.6, 1.4]}}}, "fastest_reaction_by_r²SCAN+rVV10_at_250_C": {"equation": "butanal → C₄H₈O*, with new covalent bonds", "sort": "a reaction in which the face's Si–N bond parts", "lengths_at_its_top_Å": {"Si–N, parting": 1.89, "O–Si, forming": 2.53, "C–N, forming": 1.55}, "bader_charge_of_the_gas's_atoms_at_its_end_e": -0.49, "barrier_eV": {"r²SCAN+rVV10": 0.79, "rev-vdW-DF2": 0.74, "optB88-vdW": 0.89, "HSE06-D3(BJ)": 0.79, "ωB97M-V": 0.89, "spread": "0.15 eV (19%)"}, "vibrations": "calculated", "log10_prefactor_per_second_at_250_C": 11.2}, "log10_rate_of_the_fastest_reaction_per_site_per_second": {"r²SCAN+rVV10": [-2.8, -2.4, -2.2], "rev-vdW-DF2": [-3.2, -2.7, -3.0], "optB88-vdW": [-2.9, -2.5, -2.5], "HSE06-D3(BJ)": [-2.5, -2.1, -2.0], "ωB97M-V": [-3.5, -2.9, -2.6], "spread": [1.0, 0.8, 1.0]}, "other_reactions": [{"equation": "N–H* + butanal → N–(butanal·H)* (one of its paths)", "doubts": ["Some of these results are doubtful; see the notes after them."], "notes_on_the_results": {"doubts": ["At 250 °C its product mostly falls back.", "A neighbouring proton served, and at the path's end its group hasn't got the reacting group's own in return.", "Its reaction energy is that of a lower form of the product, to which no way was calculated."]}}, {"equation": "N–H* + butanal → N–(butanal·H)* (one of its paths)", "doubts": ["Some of these results are doubtful; see the notes after them."], "notes_on_the_results": {"doubts": ["Its reaction energy is that of a lower form of the product, to which no way was calculated."]}}, {"equation": "NH₂* + butanal → N=C₄H₈* + H₂O"}]}}, "inhibitor_layers": {"TiN(100)": {"form": "a layer of C₄H₇O from butanal, held by O–Ti bonds (butanal → C₄H₇O* + ½ H₂)", "molecules_in_the_cell": 10, "molecules_per_nm2": 5.6, "height_Å": 6.5, "bonds_to_the_face": {"O–Ti": {"for_each_molecule": 1.0, "mean_Å": 1.87}, "C–Ti": {"for_each_molecule": 0.2}}, "share_of_the_face_hidden_from_above": 0.99, "widest_opening_from_above_Å": 0.6, "widest_opening_with_one_missing_Å": 0.5, "energy_of_adding_the_first_eV": {"r²SCAN+rVV10": -1.5, "rev-vdW-DF2": -1.24, "optB88-vdW": -1.39, "spread": "0.26 eV (17%)"}, "loss_by_H₂": {"equation": "C₄H₇O* + H₂ → butanal + H*", "doubts": ["Some of these results are doubtful; see the notes after them."], "top_eV": {"r²SCAN+rVV10": 0.73, "rev-vdW-DF2": 0.76, "optB88-vdW": 0.76, "spread": "0.03 eV (4%)"}, "note": "In r²SCAN+rVV10 its top is crossed far faster than this, and the rate is set by the escape of what leaves.", "reaction_energy_with_the_by_product_adsorbed_eV": {"r²SCAN+rVV10": 0.52, "rev-vdW-DF2": 0.58, "optB88-vdW": 0.53, "spread": "0.06 eV (12%)"}, "reaction_energy_with_the_by_product_in_the_gas_eV": {"r²SCAN+rVV10": 1.76, "rev-vdW-DF2": 1.54, "optB88-vdW": 1.75, "spread": "0.22 eV (12%)"}, "vibrations": "calculated", "log10_rate_per_molecule_per_second": {"r²SCAN+rVV10": [-11.5, -7.4, -4.7], "rev-vdW-DF2": [-8.9, -5.3, -3.1], "optB88-vdW": [-11.4, -7.3, -4.7], "spread": [2.6, 2.1, 1.6]}, "notes_on_the_results": {"doubts": ["The layer is crowded, in that its weakest molecule gains 0.4 eV less than a lone one in r²SCAN+rVV10. Any one molecule's loss can relieve that, so a fast loss may only thin the layer."]}}}, "Si₃N₄": {"doubts": ["Some of these results are doubtful; see the notes after them."], "height_Å": 5.4, "bonds_to_the_face": {"C–N": {"mean_Å": 1.43}, "O–Si": {"mean_Å": 1.67}}, "face's_protons_left_in_the_cell": {"N–H": 15}, "energy_of_adding_the_first_eV": {"r²SCAN+rVV10": -1.64, "rev-vdW-DF2": -1.47, "optB88-vdW": -1.55, "HSE06-D3(BJ)": -1.67, "ωB97M-V": -1.63, "spread": "0.20 eV (12%)"}, "notes_on_the_results": {"doubts": ["By r²SCAN+rVV10 this form wouldn't be taken up in 100 s at 100 Pa and then stay for a second, between 100 and 300 °C, so the layer may not form.", "The layer that we call full hides 18% of the face, not counting the face's own groups, and has an opening 9.6 Å wide. One more molecule can be added, and only our criterion on its energy stops the layer there."]}}}, "precursor_on_a_full_layer": {"TiN(100)": {"cell": "1.78 nm², with 280 atoms in the slab and its layer, 2×2 k-points and a cutoff of 540 eV", "not_searched": ["The clean face's reaction Ru(EtCp)₂ → Ru(EtCp)* + EtCp* wasn't searched here.", "The clean face's reaction Ru(EtCp)₂ → C₁₄H₁₇Ru* + H*, by C–H scission, with the H going to the face's N wasn't searched here."], "whole_molecule": {"held_by": "no bond or hydrogen bond, going by distances", "shortest_distances_Å": {"its Ru to an inhibitor's H": 3.04}, "height_of_its_Ru_above_the_undisturbed_layer's_highest_heavy_atom_Å": 0.5, "bader_charge_of_the_bound_molecule_e": 0.02, "binding_energy_eV": {"r²SCAN+rVV10": -0.83, "rev-vdW-DF2": -0.68, "optB88-vdW": -1.06, "spread": "0.38 eV (46%)"}, "vibrations": "estimated", "desorption": {"log10_prefactor_per_second_at_250_C": 18.2, "log10_rate_constant_per_second": {"r²SCAN+rVV10": [9.6, 11.3, 12.4], "rev-vdW-DF2": [11.5, 12.8, "at once"], "optB88-vdW": [6.9, 9.1, 10.6], "spread": [4.6, 3.7, null]}}}, "fastest_reaction_by_r²SCAN+rVV10_at_250_C": {"equation": "Ru(EtCp)₂ → C₁₄H₁₇Ru* + H*, by C–H scission, on the face's metal atoms", "doubts": ["Its way in between the inhibitors wasn't followed all the way from the gas, and may have a higher point.", "Some of these results are doubtful; see the notes after them."], "sort": "scission of one of its C–H bonds on the face's metal atoms", "lengths_at_its_top_Å": {"C–H, parting": 1.79}, "barrier_eV": {"r²SCAN+rVV10": 3.25, "rev-vdW-DF2": 3.39, "optB88-vdW": 3.36, "spread": "0.14 eV (4%)"}, "reaction_energy_eV": {"r²SCAN+rVV10": 2.11, "rev-vdW-DF2": 2.5, "optB88-vdW": 2.01, "spread": "0.49 eV (23%)"}, "vibrations": "estimated", "log10_prefactor_per_second_at_250_C": 11.9, "notes_on_the_results": {"doubts": ["By r²SCAN+rVV10 at 250 °C its H could return within a second, so its rate holds only if that H is carried off.", "Its saddle wasn't followed down to the reactants and the products."]}}, "log10_rate_of_the_fastest_reaction_per_site_per_second": {"r²SCAN+rVV10": [-30.3, -25.0, -21.4], "rev-vdW-DF2": [-33.8, -27.8, -23.7], "optB88-vdW": [-28.9, -23.8, -20.4], "spread": [4.9, 4.0, 3.3]}}, "Si₃N₄": {"note": "These take the layer as given, though r²SCAN+rVV10 doesn't show it to stay at 150 or 250 or 350 °C.", "cell": "1.16 nm², with 118 atoms in the slab and its layer, 1×1 k-points and a cutoff of 540 eV", "whole_molecule": {"held_by": "no bond or hydrogen bond, going by distances", "shortest_distances_Å": {"its Ru to the face's H": 2.97}, "height_of_its_Ru_above_the_undisturbed_layer's_highest_heavy_atom_Å": -1.7, "bader_charge_of_the_bound_molecule_e": 0.01, "binding_energy_eV": {"r²SCAN+rVV10": -1.07, "rev-vdW-DF2": -0.96, "optB88-vdW": -1.29, "HSE06-D3(BJ)": -1.18, "ωB97M-V": -1.2, "spread": "0.33 eV (31%)"}, "vibrations": "estimated", "desorption": {"log10_prefactor_per_second_at_250_C": 18.2, "log10_rate_constant_per_second": {"r²SCAN+rVV10": [6.8, 9.0, 10.5], "rev-vdW-DF2": [8.2, 10.1, 11.4], "optB88-vdW": [4.2, 6.9, 8.7], "HSE06-D3(BJ)": [5.5, 7.9, 9.6], "ωB97M-V": [5.2, 7.7, 9.4], "spread": [4.0, 3.2, 2.7]}}}, "fastest_reaction_by_r²SCAN+rVV10_at_250_C": {"equation": "N–H* + Ru(EtCp)₂ → N–Ru(EtCp)* + EtCpH", "sort": "exchange of its EtCp with the face's N–H", "lengths_at_its_top_Å": {"N–H, parting": 1.47, "H–C, forming": 1.28, "Ru–N, forming": 2.13}, "barrier_eV": {"rev-vdW-DF2": 2.48, "optB88-vdW": 2.4, "HSE06-D3(BJ)": 2.76, "ωB97M-V": 3.04}, "reaction_energy_with_the_by_product_in_the_gas_eV": {"r²SCAN+rVV10": 1.8, "rev-vdW-DF2": 1.78, "optB88-vdW": 1.51, "HSE06-D3(BJ)": 1.77, "ωB97M-V": 1.82, "spread": "0.31 eV (17%)"}, "desorption_barrier_of_the_by_product_eV": {"r²SCAN+rVV10": 1.1, "rev-vdW-DF2": 1.05, "optB88-vdW": 1.31, "HSE06-D3(BJ)": 1.02, "ωB97M-V": 1.01, "spread": "0.30 eV (27%)"}, "vibrations": "estimated", "log10_prefactor_per_second_at_250_C": 13.0}, "log10_rate_of_the_fastest_reaction_per_site_per_second": {"rev-vdW-DF2": [-19.0, -15.6, -13.3], "optB88-vdW": [-14.4, -11.6, -10.0], "HSE06-D3(BJ)": [-19.6, -16.1, -13.7], "ωB97M-V": [-22.7, -18.6, -15.8]}}}, "precursor_on_a_layer_with_one_molecule_missing": {"TiN(100)": {"cell": "1.78 nm², with 268 atoms in the slab and its layer, 2×2 k-points and a cutoff of 540 eV", "not_searched": ["The clean face's reaction Ru(EtCp)₂ → Ru(EtCp)* + EtCp* wasn't searched here.", "The clean face's reaction Ru(EtCp)₂ → C₁₄H₁₇Ru* + H*, by C–H scission, with the H going to the face's N wasn't searched here."], "whole_molecule": {"held_by": "no bond or hydrogen bond, going by distances", "shortest_distances_Å": {"its H to an inhibitor's H": 2.23}, "height_of_its_Ru_above_the_undisturbed_layer's_highest_heavy_atom_Å": 1.6, "bader_charge_of_the_bound_molecule_e": 0.01, "binding_energy_eV": {"r²SCAN+rVV10": -0.68, "rev-vdW-DF2": -0.51, "optB88-vdW": -0.84, "spread": "0.33 eV (49%)"}, "vibrations": "estimated", "desorption": {"log10_prefactor_per_second_at_250_C": 18.2, "log10_rate_constant_per_second": {"r²SCAN+rVV10": [11.4, 12.7, "at once"], "rev-vdW-DF2": ["at once", "at once", "at once"], "optB88-vdW": [9.5, 11.2, 12.3]}}}, "fastest_reaction_by_r²SCAN+rVV10_at_250_C": {"equation": "Ru(EtCp)₂ → C₁₄H₁₇Ru* + H*, by C–H scission, on the face's metal atoms", "doubts": ["Its way in between the inhibitors wasn't followed all the way from the gas, and may have a higher point.", "Some of these results are doubtful; see the notes after them."], "sort": "scission of one of its C–H bonds on the face's metal atoms", "lengths_at_its_top_Å": {"C–H, parting": 1.81}, "barrier_eV": {"r²SCAN+rVV10": 2.27, "rev-vdW-DF2": 2.43, "optB88-vdW": 2.29, "spread": "0.16 eV (7%)"}, "reaction_energy_eV": {"r²SCAN+rVV10": 1.59, "rev-vdW-DF2": 1.98, "optB88-vdW": 1.42, "spread": "0.56 eV (35%)"}, "vibrations": "estimated", "log10_prefactor_per_second_at_250_C": 12.0, "notes_on_the_results": {"doubts": ["By r²SCAN+rVV10 at 250 °C its H could return within a second, so its rate holds only if that H is carried off.", "Its saddle wasn't followed down to the reactants and the products."]}}, "log10_rate_of_the_fastest_reaction_per_site_per_second": {"r²SCAN+rVV10": [-20.5, -17.0, -14.7], "rev-vdW-DF2": [-24.8, -20.4, -17.3], "optB88-vdW": [-15.6, -13.5]}}, "Si₃N₄": "The cell holds one molecule, so this is the clean surface."}, "comparison": {"about": "These are calculated steps on ideal slabs, and no forecast of whether or where a film grows, even where the methods agree. A rule that we built on such steps called 22 of 50 published cases of selective deposition rightly (44%), where always saying “no selectivity” gets 25. What follows comes from the same states as the rates above. The precursor's uptake is how often an empty site gains it for at least a second. Where the bound molecule stays that long, every collision is assumed to count, less any that a calculated saddle before that state turns back. Otherwise it's the collisions times the chance of its likeliest reaction that leaves its central atom there. It has a range where a product can fall back or carry that atom off, or where the whole molecule, if it ignored its neighbours, would fill most sites but leaves within a second, as the further step that uses that state up takes a second or no time. Where r²SCAN+rVV10 has a by-product leave within that second, its calculated exit is the further step, and gives no range. By our own criterion the inhibitor stays where a lone molecule takes the layer's form within 100 s at 100 Pa, and then can't return to the gas within a second. A form that loses an H to a metal, or an acidic one to a bare metallic nitride's N or a metal's adsorbed O (whose hop to the metal is assumed), stays instead unless it's over 0.2 eV uphill in free energy, with that H adsorbed or gone as H₂ at 0.1 Pa, and always where we lack the H's energy. The layer is then taken to be complete, unless heat removes one of its molecules, or takes one over the top of a scission on a metal (other than a β hydrogen's), within a second, which may only thin it, and the precursor then has no rate. Nor has it where a form that wouldn't last crosses such a top, or loses one of two fragments other than H, sooner than it returns to the gas. Otherwise, where no form stays the surface is taken to be clean, though a few molecules may still break there, and where only another form does, whose layer wasn't calculated, the precursor has no rate. A layer is full by our own cut-off on what a further molecule gains, and a missing molecule's site is as it was before the inhibitor came. Further bonds, cross-links and reactions of a molecule's leftover ligands are left out, and only a few sorts of loss were searched. A form that has given off a by-product is assumed not to return, though on a hydroxylated oxide it might, by taking a neighbouring OH's proton.", "the_inhibitor's_fate": {"TiN(100)": {"note": "These leave out its decomposition, which has no calculated rate.", "r²SCAN+rVV10": ["stays unless it decomposes", "stays unless it decomposes", "stays unless it decomposes"], "rev-vdW-DF2": ["stays unless it decomposes", "stays unless it decomposes", "stays unless it decomposes"], "optB88-vdW": ["stays unless it decomposes", "stays unless it decomposes", "stays unless it decomposes"]}, "Si₃N₄": {"note": "These leave out its decomposition, which has no calculated rate.", "r²SCAN+rVV10": ["reacts too slowly to stay", "reacts too slowly to stay", "reacts too slowly to stay"], "rev-vdW-DF2": ["reacts too slowly to stay", "reacts too slowly to stay", "doesn't stay"], "optB88-vdW": ["reacts too slowly to stay", "reacts too slowly to stay", "doesn't stay"], "HSE06-D3(BJ)": ["reacts too slowly to stay", "reacts too slowly to stay", "stays"], "ωB97M-V": ["reacts too slowly to stay", "reacts too slowly to stay", "reacts too slowly to stay"]}}, "log10_of_the_precursor's_uptake_on_TiN(100)_over_that_on_Si₃N₄": {"without the inhibitor": {"r²SCAN+rVV10": ["16.6 to 21.8", "13.5 to 17.7", "11.4 to 15.0"], "rev-vdW-DF2": ["14.8 to 18.7", "12.1 to 15.2", "10.2 to 12.9"], "optB88-vdW": ["14.2 to 17.1", "11.6 to 13.9", "9.8 to 11.8"], "spread": [4.7, 3.8, 3.2]}}, "at_250_C": {"the inhibitor": "By r²SCAN+rVV10, on TiN(100) the inhibitor stays unless it decomposes, and on Si₃N₄ it reacts too slowly to stay. On TiN(100) the layer's form lasts only if the H that it loses is carried off. On TiN(100) no rate is given for the layer's loss by heat. On Si₃N₄ the inhibitor would react in about 10^2.4 s, so a longer dose or a slightly lower barrier would leave some of it.", "without the inhibitor": "By r²SCAN+rVV10, on TiN(100) the precursor is taken up by reacting (Ru(EtCp)₂ → C₁₄H₁₇Ru* + H*, by C–H scission, on the face's metal atoms), at about 10^-3 s⁻¹, or at about 10^1 s⁻¹ if the product of another path (Ru(EtCp)₂ → C₁₄H₁₇Ru* + H*, by C–H scission, with the H going to the face's N), which can fall back, is used up at once. On TiN(100) that holds only if the H that it loses doesn't return. On Si₃N₄ the precursor is taken up by reacting (N–H* + Ru(EtCp)₂ → N–Ru(EtCp)* + EtCpH), at under 10^-10 s⁻¹. On Si₃N₄ part of that reaction's way has no calculated top, so the rate may be too high. On Si₃N₄ that reaction may have an easier way than the one that is given, so the rate may be too low. Its calculated uptake is at least tenfold faster on TiN(100) by all 3 methods."}}, "run_times": {"about": "Measured hours of all the calculations that this pair draws on, most of which other records share. A card is a GPU.", "programs": ["dft", "dft", "PET-MAD-S 1.6.0", "simple-dftd3 1.7"], "r²SCAN+rVV10": {"core_hours": 2025.98, "card_hours": 0.33}, "rev-vdW-DF2": {"core_hours": 194.41}, "optB88-vdW": {"core_hours": 209.59}, "HSE06-D3(BJ)": {"core_hours": 1.03, "card_hours": 0.15}, "ωB97M-V": {"core_hours": 11.91, "card_hours": 0.27}, "searches, and other runs": {"core_hours": 858.85, "card_hours": 0.28}}}